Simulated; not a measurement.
{"formula": "RbLiU2Se5", "space_group": "I4/mcm", "property": "electric field gradients and quadrupole couplings", "method": {"name": "r²SCAN+rVV10", "program": "dft", "known_error": "In our tests on 74 crystals, none a known magnet or with a U, 83 quadrupole couplings lay typically 10% from the measured ones, but small ones can be far off, and in four salts with nearly degenerate d orbitals Fe's Mössbauer splittings were mostly 1.6 to 3 times too large."}, "notes": ["The gradients are for atoms at rest. Vzz is the tensor's principal value of largest size. A coupling is the size of eQVzz/h, for the isotope's tabulated quadrupole moment Q (Stone, IAEA, INDC(NDS)-0833, 2021). A site's number counts its element's sites in the structure's order.", "Spin–orbit coupling is left out, which can move the gradients at and beside U. In our tests it moved some heavy elements' by next to nothing, and Bi's in Bi₂Se₃ by over half.", "The gradients are those of the magnetic state, whose order, uneven filling of the orbitals or slight distortion can give a site a gradient or an asymmetry that the structure's symmetry forbids. Where it makes a site's atoms differ, the largest is given. An NQR line leaves out the hyperfine field of that order, which would split it.", "The remaining notes are on the crystal's structure and ground state.", "A partly filled 5f shell has several states in r²SCAN, and a calculation can end in one that is up to 0.1 eV per atom above the lowest, with another gap and another ranking of the magnetic orders.", "The ground state's moments on uranium are the spins alone, without the orbital moments that spin–orbit coupling brings. The real moments on uranium, and their order, may be quite different, or they may vanish.", "r²SCAN puts the filled 5f levels of uranium too high and the empty ones too low, so the real gap may be much wider than r²SCAN's.", "r²SCAN+rVV10 can choose the wrong magnetic order, or give one to a crystal that really has none."], "caution": "The crystal's structure or ground state is in some doubt; see the notes after the results.", "structure": {"cell": {"a": 7.958, "c": 14.658}, "sites": [["Rb", "4a", 0, 0, 0.25], ["Li", "4b", 0, 0.5, 0.25], ["U", "8h", 0.1611, 0.6611, 0], ["Se", "4c", 0, 0, 0], ["Se", "16l", 0.1453, 0.6453, 0.3769]], "relaxed_in": "r²SCAN+rVV10", "starting_structure": "a calculated one from the Alexandria database"}, "values": {"sites": {"Rb": {"Vzz_1e21_V_per_m2": -1.34, "asymmetry": 0.0, "isotope": "87Rb", "quadrupole_coupling_size_MHz": 4.34, "highest_NQR_line_MHz": 2.17}, "Li": {"Vzz_1e21_V_per_m2": -0.056, "asymmetry": 0.0, "Vzz_axis": "along c", "isotope": "7Li", "quadrupole_coupling_size_MHz": 0.054, "highest_NQR_line_MHz": 0.027}, "U": {"Vzz_1e21_V_per_m2": null}, "Se1": {"Vzz_1e21_V_per_m2": -8.45, "asymmetry": 0.0}, "Se2": {"Vzz_1e21_V_per_m2": 6.55, "asymmetry": 0.45}}}, "ground_state": {"method": "r²SCAN+rVV10", "program": "dft", "energy_above_hull_meV_per_atom": 1, "magnetic_order": "ferromagnetic", "kind_of_order_is_decided_in_this_method": false}, "notes_on_the_results": {"notes": ["In 10²¹ V/m², Vzz comes out as +8.43 (asymmetry 0.62) at U. That isn't given as a value, since the f shell may be partly filled, and this calculation can't be relied on for which of its orbitals are filled.", "The remaining notes are on the crystal's structure and ground state.", "The magnetic order is undecided, since the states that were compared may fill their orbitals differently."]}, "run_times": {"this_property": ["r²SCAN+rVV10 single point with electric field gradients (18 atoms, 200 k-points, spin-polarised): 2.5 min on 16 vCPUs (Intel Xeon)."]}}